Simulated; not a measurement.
{"formula": "Cu2Mg3Si4O14", "space_group": "C2/c", "property": "band gap", "method": {"name": "HSE06, without phonons or spin–orbit coupling, but for the values that name the coupling", "program": "dft", "known_error": "In our one test on a compound with trivalent Cu, Ag or Au, the mixed-valent AgO, HSE06's gap was a few tenths of an eV narrower than the measured one, though it often overstates other metals' gaps between d levels."}, "notes": ["If this gap lies between the filled and the empty d levels of Cu, HSE06 may overstate it, since in pyrite it sets such levels over 1 eV farther apart than GW does (Zhang and Jiang, 2021, Front. Chem. 9, 747972).", "HSE06's band edges were sought on its k-mesh, at points where the ground state's bands lie at or near their edges, and where its own levels pointed to a narrower gap. So a place that symmetry doesn't fix is usually taken from those bands, and is only rough.", "Coordinates of k are in the reciprocal axes of the conventional cell."], "values": {"band_gap_eV": 2.15, "gap_type": "indirect", "valence_top_at": "near k = (0, 0.56, 0)", "conduction_bottom_at": "Γ", "least_direct_gap_eV": 2.21, "least_direct_gap_at": "Γ", "band_gap_with_spin_orbit_eV": 2.15}, "structure": {"cell": {"a": 16.966, "b": 7.572, "c": 9.881, "beta": 125.06}, "sites": [["Cu", "4a", 0, 0, 0], ["Cu", "4e", 0, 0.218, 0.25], ["Mg", "4e", 0, 0.6032, 0.25], ["Mg", "8f", 0.1617, 0.0963, 0.8742], ["Si", "8f", 0.1175, 0.3716, 0.6045], ["Si", "8f", 0.1822, 0.2536, 0.1939], ["O", "8f", 0.047, 0.4039, 0.4068], ["O", "8f", 0.0642, 0.0498, 0.4065], ["O", "8f", 0.0712, 0.2569, 0.6811], ["O", "8f", 0.1155, 0.0924, 0.1867], ["O", "8f", 0.1462, 0.4452, 0.2114], ["O", "8f", 0.1947, 0.2695, 0.0467], ["O", "8f", 0.2144, 0.2866, 0.6331]], "relaxed_in": "r²SCAN", "starting_structure": "a calculated one from the Alexandria database"}, "ground_state": {"method": "r²SCAN", "program": "dft", "energy_above_hull_meV_per_atom": 104, "band_gap_eV": 0.74, "magnetic_order": "none"}, "notes_on_the_results": {"notes": ["Spin–orbit coupling doesn't change the gap in r²SCAN on this structure, and so is taken not to change HSE06's.", "In hindsight, the test on AgO probably shows no error of HSE06's."]}, "run_times": {"this_property": ["HSE06 single point with band energies (46 atoms, 36 k-points, bands at 4 k-points): 78 s on 32 vCPUs (Intel Xeon).", "r²SCAN+SOC single point with band energies (46 atoms, 36 k-points, with a search for the band edges over many further k-points): 92 s on 16 vCPUs (Intel Xeon).", "Together these used 66 vCPU-minutes.", "Of these, the runs added for a study of the band edges with spin–orbit coupling (methods run: r²SCAN+SOC) used 25 vCPU-minutes.", "A calculation may also rest on runs that weren't added for it."]}}